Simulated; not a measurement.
{"formula": "Fe2Sc2O7", "space_group": "Fd-3m", "property": "magnetocrystalline anisotropy and orbital moments", "method": {"name": "r²SCAN with spin–orbit coupling, by second variation with a local stand-in for r²SCAN's exchange–correlation kernel in the spins' response", "program": "dft", "known_error": "On 20 ferromagnetic metals in our tests, given their measured structures and orders, it had the measured easy direction for 15 and the anisotropy constant within a factor of two for 10, but another order can reverse its sign."}, "notes": ["These values belong to the calculated collinear order, which may well not be the real one, and another order would have others.", "The finest k-mesh has 216 points, with 130 empty bands and a smearing of 0.1 eV.", "By its cubic symmetry the crystal has no anisotropy of second order.", "An element's sites are numbered as they come in the structure.", "The remaining notes are on the crystal's structure and ground state.", "r²SCAN+U can choose the wrong magnetic order, or give one to a crystal that really has none."], "caution": "The crystal's structure or ground state is in some doubt; see the notes after the results.", "values": {"anisotropy_constant_MJ_per_m3": null}, "structure": {"origin_choice": 2, "cell": {"a": 9.692}, "sites": [["Fe", "16c", 0, 0, 0], ["Sc", "16d", 0.5, 0.5, 0.5], ["O", "8b", 0.375, 0.375, 0.375], ["O", "48f", 0.3383, 0.125, 0.125]], "relaxed_in": "r²SCAN+U (U = 2.5 eV on Fe)", "starting_structure": "a guess, made by putting other elements into another crystal's structure, and relaxing or resizing it with learned potentials"}, "ground_state": {"method": "r²SCAN+U", "program": "dft", "energy_above_hull_meV_per_atom": 96, "magnetic_order": "ferromagnetic"}, "notes_on_the_results": {"notes": ["None of the figures below is given as a value, since it is an oxide or a halide that comes out as a metal, which is often false and then spoils the anisotropy.", "Spin–orbit coupling is added to the collinear state by second variation. In r²SCAN the spin moments within atomic spheres are Fe 3.35, O2 0.09 μB. This calculation leaves out the U, so its moments and gap differ from the ground state's. The net spin moment gives μ₀M = 0.82 T.", "Orbital moments within atomic spheres, in second variation, with the spins along a, and positive where parallel to the atom's spin: Fe 0.008 μB.", "The remaining notes are on the crystal's structure and ground state.", "The Fe ions lie on a symmetry axis and, by a rough count from the net moment, may have their d level partly filled, and no run started from a Jahn–Teller distortion that alternates from ion to ion. So r²SCAN+U could have missed a gap that needs such a distortion, or an order of the orbitals or charges.", "The crystal comes out as a metal with its U, which suits insulators: a U favours moments, and an order of charges or orbitals that would open a gap can be missed."]}, "run_times": {"this_property": ["r²SCAN single point with force-theorem magnetic anisotropy (22 atoms, 6×6×6 k-mesh, spin-polarised): 28 s on 16 vCPUs (AMD EPYC)."]}}